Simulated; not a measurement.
{"material": "amorphous In₇₆Sn₁₇Hf₇ oxide", "nominal_atomic_percent": {"Hf": 2.67, "In": 29.01, "O": 61.83, "Sn": 6.49}, "how_its_cells_were_made": "The learned potential PET-MAD-S 1.6 cooled 6 melts of about 99 atoms (starting temperature 3300 to 3600 K) at 72 to 660 K/ps, with its pressure corrected to DFT's, to 45% of their starting temperature, and then to 300 K in a few ps. VASP, in r²SCAN+rVV10 without spin, then relaxed each glass's atoms and volume at 0 K. Springs kept the hot anions from pairing. So fast a quench leaves more disorder than a real glass has, and the composition may really crystallise or unmix.", "cell": "Number 2 of 6. One cell's values scatter about the glass's.", "atoms_in_the_cell": {"Hf": 2, "In": 30, "O": 63, "Sn": 7}, "structure": {"method": "A learned potential's quench, last relaxed in r²SCAN+rVV10 by our DFT code.", "cubic_cell_side_angstrom": 10.984, "positions_angstrom": {"Hf": [[6.14, 2.67, 4.54], [8.05, 5.43, 4.55]], "In": [[6.01, 5.99, 7.48], [0.83, 9.51, 7.08], [8.26, 5.61, 9.76], [3.09, 3.89, 6.46], [4.65, 1.76, 1.1], [0.15, 6.09, 6.49], [1.66, 7.63, 1.81], [4.23, 6.18, 3.78], [3.02, 1.36, 8.98], [8.1, 2.4, 10.77], [6.17, 8.8, 5.14], [6.2, 0.6, 7.62], [5.35, 3.73, 9.39], [8.63, 0.09, 5.39], [2.29, 9.61, 10.36], [0.95, 1.47, 0.68], [0.33, 3.6, 9.09], [4.74, 9.5, 2.06], [9.77, 5.53, 1.45], [9.74, 2.54, 3.2], [2.49, 1.76, 3.81], [4.51, 6.92, 10.72], [9.83, 0.33, 9.25], [1.07, 4.95, 3.75], [6.88, 10.03, 10.25], [9.96, 8.75, 0.05], [7.2, 7.68, 1.58], [1.28, 6.59, 9.3], [6.24, 4.57, 1.78], [8.72, 8.33, 7.26]], "O": [[0.64, 4.44, 1.54], [7.41, 9.93, 6.6], [1.36, 5.07, 7.78], [5.92, 4.96, 3.94], [8.0, 3.37, 4.21], [3.27, 7.94, 9.14], [3.26, 8.61, 0.96], [2.64, 5.92, 10.69], [7.34, 1.82, 6.4], [4.75, 2.02, 8.15], [2.45, 8.58, 6.25], [0.04, 7.69, 7.87], [1.93, 2.95, 10.34], [10.09, 9.2, 5.81], [3.03, 0.57, 10.96], [8.28, 9.69, 0.88], [10.22, 2.14, 10.33], [1.43, 9.05, 3.47], [10.52, 7.68, 2.08], [0.13, 6.78, 4.59], [9.98, 4.64, 3.43], [7.76, 7.35, 5.3], [6.05, 2.24, 10.64], [5.93, 0.04, 1.19], [1.74, 0.33, 5.36], [4.5, 4.11, 0.43], [2.59, 5.86, 2.45], [2.92, 2.65, 1.97], [0.89, 8.02, 10.78], [3.62, 10.98, 3.19], [5.86, 8.49, 0.16], [7.73, 3.71, 8.88], [7.95, 6.63, 8.01], [6.96, 0.72, 4.12], [8.62, 1.53, 1.7], [8.03, 6.15, 2.68], [8.99, 9.32, 9.19], [4.15, 2.62, 5.07], [8.07, 4.35, 0.65], [9.41, 5.01, 6.13], [7.76, 0.74, 9.29], [1.86, 2.42, 7.62], [4.61, 10.22, 5.99], [6.63, 9.14, 3.05], [4.26, 8.3, 3.91], [8.73, 7.03, 0.22], [6.81, 4.48, 6.19], [10.73, 0.22, 7.43], [5.34, 10.08, 8.77], [2.74, 5.45, 5.08], [10.15, 2.77, 7.55], [9.93, 1.61, 5.07], [5.83, 2.66, 2.58], [1.31, 3.17, 5.02], [6.02, 5.79, 9.7], [5.21, 7.68, 6.71], [10.46, 5.33, 9.93], [0.55, 1.56, 2.66], [2.45, 10.37, 8.36], [0.31, 10.6, 10.7], [9.22, 10.12, 3.52], [4.35, 4.76, 7.85], [5.32, 6.48, 1.74]], "Sn": [[8.37, 3.47, 6.99], [10.48, 8.6, 3.91], [0.5, 1.76, 6.28], [4.01, 9.03, 7.6], [2.97, 9.77, 4.68], [7.64, 10.9, 2.4], [2.54, 4.32, 0.86]]}}, "density": {"method": "The volume that VASP's r²SCAN+rVV10 gave after the learned potential's quench.", "known_error": "It was 4% from the measured density (root mean square) in 45 oxide glasses and dense films.", "g_per_cm3": 7.07}, "thermal_conductivity": {"method": "Calculated by the harmonic theory of Allen and Feldman, in r²SCAN+rVV10 without spin, by our plane-wave PAW DFT code. That relaxed the cell's atoms again at its volume, to 0.003 eV/Å, and found its force constants by perturbation theory, at 500 eV and Γ. They were interpolated to 4×4×4 wavevectors, with the long-ranged forces of the Born charges. A mode's diffusivity sums its couplings to the others by the heat flux, and we gave that sum's delta function a Gaussian's standard deviation of 0.98 meV, which is four spacings of the lower half of the modes. The modes have Bose–Einstein statistics, and the structure is frozen at every temperature. Anharmonicity, the long free paths of sound waves, any electrons' heat and a film's interfaces are left out.", "known_error": "It usually reads low, and it failed its check on films. For about 55 bulk oxide glasses at room temperature, it gave a median 0.8 of the measured value, and 0.65 to 1.1 for eight in ten. About a quarter of those were measured as diffusivities, which we multiplied by our own heat capacities. For 19 oxide and nitride films the median was 0.8 too, but that range was 0.5 to 1.6, and it predicted the changes between one laboratory's films no better than assuming none. In–Zn and In–Ga–Zn oxides read 0.45 to 0.75, and no oxide of Hf or Zr could be checked. Other temperatures are nearly unchecked, and the cold values can be much lower still, as Si₃N₄'s was at 100 K.", "at_300_k_w_per_m_k": 0.804, "along_x_y_and_z_at_300_k_w_per_m_k": [0.814, 0.804, 0.794], "by_temperature_w_per_m_k": {"100 K": 0.444, "150 K": 0.588, "200 K": 0.688, "250 K": 0.757, "300 K": 0.804, "400 K": 0.861, "500 K": 0.892, "600 K": 0.91}}, "dielectric_response": {"method": "Perturbation theory in r²SCAN+rVV10 by our DFT code, on a shifted 2×2×2 mesh, with the ions' part from the harmonic modes at Γ. One soft mode can dominate that part in a cell.", "known_error": "These weren't themselves checked against measurements. In 356 oxide cells both constants were a median 2% above those of a method in VASP, whose static constant erred by about 25% against measured oxides. That one was 1.6 to 1.8 times too high for five of nine films with much La or Zr, and only 0.4 to 0.6 of the four highest measured constants, those of Nb₂O₅, SrTa₂O₆, LaLuO₃ and a bismuth borate.", "electronic_dielectric_constant": 4.48, "static_dielectric_constant": 18.3, "mean_born_charges_e": {"Hf": 4.95, "In": 3.31, "O": -2.18, "Sn": 4.07}}, "notes_on_the_results": {"remarks": ["3 of the 6 melts showed Bragg peaks at first, and ended amorphous only when cooled again, faster."]}, "run_times": ["r²SCAN+rVV10 relaxation, perturbation theory with a field and Allen–Feldman sums in our DFT code (102 atoms): 728 s on 16 vCPUs (AMD EPYC)."]}